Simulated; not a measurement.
{"formula": "Li3U2PuS6", "space_group": "C2/m", "property": "orbital make-up of the electronic states", "method": {"name": "r²SCAN, with Löwdin's projections of the states", "program": "our DFT code", "known_error": "In our tests on 61 crystals, our DFT code and VASP agreed within 0.05 eV on a centre and 1 point on a share nine times in ten, but another choice of orbitals often changes a share by 10 to 60% of itself, and typically moves a centre by 0.1 eV, or by 0.3 for an early metal's d and 0.7 for a metal's p."}, "notes": ["Our DFT code projects the states on free atoms' orbitals, made orthogonal by Löwdin's method, and our own script averages over energy, so counts and shares are approximate.", "A shell's centre is the mean energy of the middle 80% of its filled states, over all its element's atoms, and its marks are the means around their 10% and 90% points. Its count includes its share of the bonds, so a formally empty shell has one too.", "Energies are from the Fermi level, and states are counted down to −12 eV, or −17 for U 6d, Pu 6d and S 3p. A shell may have gaps between its marks, so its centre is a mean and needn't be a level. Weight in a distant band can pull a mark far out, and the centre too.", "In reality the 5f states of U and Pu are much changed by spin–orbit coupling and by correlation, which are left out, so their figures are only a rough guide.", "Densities of states are of both spins, and are converged to about 5%, except beside narrow peaks and in dips. Those at the Fermi level are averaged over about 0.1 eV, so beside a steep edge they take in its tail.", "The rest of the states lies in shells that aren't named, such as most elements' outer s, or in no orbital, as between the atoms. Most metals' empty p shells aren't projected on, so their neighbours' counts and shares take in part of that weight.", "The d shells of U and Pu are wide enough to take in part of the neighbours' states, so their weight in the filled states and at the Fermi level can be too high.", "The remaining notes are on the crystal's structure and ground state.", "A partly filled 5f shell has several states in r²SCAN, and a calculation can end in one that is up to 0.1 eV per atom above the lowest, with another gap and another ranking of the magnetic orders.", "The ground state's moments on uranium and plutonium are the spins alone, without the orbital moments that spin–orbit coupling brings. The real moments on uranium and plutonium, and their order, may be quite different, or they may vanish.", "r²SCAN puts the filled 5f levels of uranium and plutonium too high and the empty ones too low, which can close a gap, and then makes its magnetic order unreliable.", "r²SCAN can give a metal moments that are too large, or that the real one lacks, and can choose the wrong order."], "caution": "The crystal's structure or ground state is in some doubt; see the notes after the results.", "structure": {"cell": {"a": 6.876, "b": 11.926, "c": 6.657, "beta": 110.02}, "sites": [["Li", "2a", 0, 0, 0], ["Li", "4g", 0, 0.3331, 0], ["U", "4h", 0, 0.1665, 0.5], ["Pu", "2d", 0, 0.5, 0.5], ["S", "4i", 0.2494, 0, 0.7576], ["S", "8j", 0.2465, 0.168, 0.2442]], "relaxed_in": "r²SCAN", "starting_structure": "a calculated one from the Alexandria database"}, "values": {"filled_shells": {"U 6d": {"electrons_per_atom": 2.2, "centre_eV": null, "lower_mark_eV": null, "upper_mark_eV": -2.2}, "U 5f": {"electrons_per_atom": 3.0, "centre_eV": -0.85, "lower_mark_eV": -3.3, "upper_mark_eV": -0.3}, "Pu 6d": {"electrons_per_atom": 2.0, "centre_eV": null, "lower_mark_eV": null, "upper_mark_eV": -1.8}, "Pu 5f": {"electrons_per_atom": 5.4, "centre_eV": -1.01, "lower_mark_eV": -2.4, "upper_mark_eV": -0.5}, "S 3p": {"electrons_per_atom": 4.7, "centre_eV": -3.9, "lower_mark_eV": -5.1, "upper_mark_eV": -2.9}}, "states_at_the_fermi_level_per_eV_per_atom": 0.21, "mean_states_per_eV_per_atom_in_ranges_from_the_fermi_level": {"−1.5 to 0 eV": 0.61, "−0.3 to 0 eV": 0.34, "0 to 0.3 eV": 0.39, "0 to 1.5 eV": 0.7}, "shares_at_the_fermi_level_percent": {"Pu 5f": 42, "U 5f": 28, "U 6d": 15, "S 3p": 8, "Pu 6d": 4, "the rest": 3}, "states_at_the_fermi_level_per_eV_per_atom_of_its_element": {"U 6d": 0.19, "U 5f": 0.36, "Pu 6d": 0.11, "Pu 5f": 1.05, "S 3p": 0.033}}, "ground_state": {"method": "r²SCAN", "program": "our DFT code", "energy_above_hull_meV_per_atom": 37, "magnetic_order": "ferromagnetic", "kind_of_order_is_decided_in_this_method": false}, "notes_on_the_results": {"notes": ["Part of U 6d lies far down, among the s bands, which pull its lower mark down to −13.6 eV, and can pull its centre too, which comes out at −5.39 eV, so neither is given as a value.", "Part of Pu 6d lies far down, among the s bands, which pull its lower mark down to −13.6 eV, and can pull its centre too, which comes out at −5.63 eV, so neither is given as a value.", "Within 1.5 eV of the Fermi level the density of states, per eV and atom and averaged over about 0.1 eV, is highest (1.54) at +1.10 eV. It stays above half of that from +0.88 to +1.33 eV. Unaveraged, it is under 0.002, as in a gap or a very light band, from about −2.63 to −1.43 eV.", "The remaining notes are on the crystal's structure and ground state.", "The magnetic order is undecided, since the lowest states are too close to rank with confidence."]}, "run_times": {"this_property": ["Our DFT code, r²SCAN single point with density of states (12 atoms, 6×6×6 k-mesh, 1,584-point k-mesh for the density of states, spin-polarised): 2.7 min on 16 vCPUs (AMD EPYC)."]}}